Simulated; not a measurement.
{"formula": "BaRh2Sn2", "space_group": "P2_1/c", "property": "plasma frequency and Fermi velocity", "method": {"name": "r²SCAN", "program": "The DFT code and BoltzTraP2 26.3.1", "known_error": "In our tests on 28 metals, its plasma frequencies missed the measured ones by 13% in the median and were mostly too high, most of all in the magnets Fe and FeSn, at 1.7 and 2.6 times the measured."}, "notes": ["BoltzTraP2 interpolated the bands from 833 irreducible k-points. The sums over the Fermi surface are at 300 K, without spin–orbit coupling. The plasma frequency is Drude's, unscreened. All electrons are taken to have one mean free path λ, which isn't calculated. Correlations that make electrons heavier are left out."], "values": {"plasma_frequency_eV": 2.11, "rms_fermi_velocity_1e5_m_per_s": 3.12, "resistivity_times_mean_free_path_1e-16_ohm_m2": 36.5, "lowest_plasma_frequency_eV": 1.67, "highest_plasma_frequency_eV": 2.31, "resistivity_times_mean_free_path_along_best_axis_1e-16_ohm_m2": 29.7, "resistivity_times_mean_free_path_along_worst_axis_1e-16_ohm_m2": 53.5}, "structure": {"cell": {"a": 9.016, "b": 6.7, "c": 8.512, "beta": 96.54}, "sites": [["Ba", "4e", 0.2318, 0.1046, 0.4945], ["Rh", "4e", 0.1557, 0.662, 0.6627], ["Rh", "4e", 0.3651, 0.5979, 0.3953], ["Sn", "4e", 0.0716, 0.5821, 0.359], ["Sn", "4e", 0.4456, 0.6509, 0.6931]], "relaxed_in": "r²SCAN", "starting_structure": "a calculated one from the Open Quantum Materials Database"}, "ground_state": {"method": "r²SCAN", "program": "dft", "energy_above_hull_meV_per_atom": 6, "magnetic_order": "none"}, "notes_on_the_results": {"notes": ["The plasma frequency is 2.31 eV along b, 2.28 at 9° from [10−1] and 1.67 at 12° from [101], with a root mean square of 2.11. On their own k-mesh, these sums have 0.45 states per eV and atom at the Fermi level.", "The resistivity times λ is 29.7 × 10⁻¹⁶ Ω m² along b, 33.4 at 7° from [10−1] and 53.5 at 10° from [101], with a harmonic mean of 36.5.", "The remaining notes are on the crystal's structure and ground state.", "The crystal lies 6 meV per atom above another structure of this formula, one built by analogy with a form of BaRh₂Ge₂, in space group I4/mmm."]}, "run_times": {"this_property": ["r²SCAN single point with band energies, 8 runs (20 atoms, 90 k-points): from 25 s (bands at 48 k-points) to 2.2 min (bands at 417 k-points) on 16 vCPUs (Intel Xeon), summing to 11 min.", "BoltzTraP2, band interpolation and Boltzmann transport, 4 runs (20 atoms, 8 bands): from 2 s (48 irreducible k-points) to 5 s (833 irreducible k-points) on 4 vCPUs (AMD EPYC), summing to 11 s.", "Together these used 2.9 vCPU-hours."]}}